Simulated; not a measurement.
{"formula": "NaSrFe2Cl8", "space_group": "C2/m", "property": "orbital make-up of the electronic states", "method": {"name": "r²SCAN+U+rVV10 (U = 2.5 eV on Fe), with Löwdin's projections of the states", "program": "our DFT code", "known_error": "In our tests on eleven compounds of Cr to Ni, VASP's U, which acts on other orbitals than our DFT code's, gave the d states 1 to 9 points more of the valence edge, in one made the lowest empty state another band's, and moved the d states' centre up by up to 0.4 eV and the anion's p down by up to 0.6 in the five where those were compared, while another choice of orbitals often changes a share by 10 to 60% of itself."}, "notes": ["Our DFT code projects the states on free atoms' orbitals, made orthogonal by Löwdin's method, and our own script averages over energy, so counts and shares are approximate.", "A shell's centre is the mean energy of the middle 80% of its filled states, over all its element's atoms, and its marks are the means around their 10% and 90% points. Its count includes its share of the bonds, so a formally empty shell has one too.", "Energies are from the Fermi level, and states are counted down to −12 eV, or −17 for Cl 3p. A shell may have gaps between its marks, so its centre is a mean and needn't be a level. Weight in a distant band can pull a mark far out, and the centre too.", "The U lowers the filled states of the shell that it acts on and raises the empty ones, so these figures depend on its size.", "Densities of states are of both spins, and are converged to about 5%, except beside narrow peaks and in dips. Those at the Fermi level are averaged over about 0.1 eV, so beside a steep edge they take in its tail.", "The rest of the states lies in shells that aren't named, such as most elements' outer s, or in no orbital, as between the atoms. Most metals' empty p shells aren't projected on, so their neighbours' counts and shares take in part of that weight.", "The empty d shell of Sr is projected on for the shares, and not for the counts.", "The d shell of Sr is wide enough to take in part of the neighbours' states, so its weight at the Fermi level can be too high.", "The remaining notes are on the crystal's structure and ground state.", "r²SCAN+U+rVV10 can choose the wrong magnetic order, or give one to a crystal that really has none.", "With a U, an order of the d orbitals can distort a crystal far more than it really does."], "caution": "The crystal's structure or ground state is in some doubt; see the notes after the results.", "structure": {"cell": {"a": 10.115, "b": 7.438, "c": 8.718, "beta": 91.15}, "sites": [["Na", "2a", 0, 0, 0], ["Sr", "2c", 0, 0, 0.5], ["Fe", "4i", 0.378, 0, 0.2365], ["Cl", "4i", 0.2689, 0, 0.0151], ["Cl", "4i", 0.2848, 0, 0.4713], ["Cl", "8j", 0.0078, 0.2467, 0.2418]], "relaxed_in": "r²SCAN+U+rVV10 (U = 2.5 eV on Fe)", "starting_structure": "a calculated one from the Alexandria database"}, "values": {"filled_shells": {"Fe 3d": {"electrons_per_atom": 5.9, "centre_eV": -5.57, "lower_mark_eV": -6.7, "upper_mark_eV": -1.7}, "Cl 3p": {"electrons_per_atom": 5.6, "centre_eV": -2.95, "lower_mark_eV": -4.5, "upper_mark_eV": -1.9}}, "states_at_the_fermi_level_per_eV_per_atom": 0.84, "mean_states_per_eV_per_atom_in_ranges_from_the_fermi_level": {"−1.5 to 0 eV": 0.077, "−0.3 to 0 eV": 0.25, "0 to 0.3 eV": 0.3, "0 to 1.5 eV": 0.061}, "shares_at_the_fermi_level_percent": {"Fe 3d": 82, "Cl 3p": 17, "the rest": 1}, "states_at_the_fermi_level_per_eV_per_atom_of_its_element": {"Sr 4d": 0.05, "Fe 3d": 4.12, "Cl 3p": 0.21}}, "ground_state": {"method": "r²SCAN+U+rVV10", "program": "our DFT code", "energy_above_hull_meV_per_atom": 95, "magnetic_order": "ferromagnetic", "kind_of_order_is_decided_in_this_method": false}, "notes_on_the_results": {"notes": ["Within 1.5 eV of the Fermi level the density of states, per eV and atom and averaged over about 0.1 eV, is highest (0.84) at the Fermi level. It stays above half of that from −0.08 to +0.08 eV. Within 1.5 eV of the Fermi level it is lowest (0.000) at +0.90 eV.", "The remaining notes are on the crystal's structure and ground state.", "The crystal's relaxation moved far from the starting structure.", "The crystal's relaxation began in space group P-3m1 with 12 atoms in the primitive cell, and didn't keep that symmetry.", "The magnetic order is undecided, since the lowest states are too close to rank with confidence.", "The electrons with a U may settle in several states, and this is the lowest that a search found in this cell.", "The ground state's Fermi level lies less than 0.1 eV above a gap of about 1.2 eV, with 1 electron between them for every 12 atoms, and less than 0.1 eV below a gap of about 1.6 eV, with 1 hole between them for every 12 atoms.", "The crystal comes out as a metal with its U, which suits insulators: a U favours moments, and an order of charges or orbitals that would open a gap can be missed."]}, "run_times": {"this_property": ["Our DFT code, r²SCAN+U+rVV10 single point with density of states, 2 runs (12 atoms, 144 k-points, 968-point k-mesh for the density of states, spin-polarised): 3.2 to 4.4 min each on 16 vCPUs (Intel Xeon).", "Of these, the runs added for the analysis of the shells (methods run: r²SCAN+U+rVV10) used 71 vCPU-minutes.", "Of these, the runs added for the analysis of the Fermi level (methods run: r²SCAN+U+rVV10) used 52 vCPU-minutes.", "A calculation may also rest on runs that weren't added for it."]}}